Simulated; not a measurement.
{"formula": "K3NaTe2O8", "space_group": "P-3m1", "property": "band gap", "method": {"name": "HSE06, without phonons or spin–orbit coupling, but for the values that name the coupling", "program": "dft", "known_error": "In our tests on crystals other than halides to which it gave 4 to 6 eV, HSE06 missed 14 measured band gaps by 0.4 eV on average, nearly always too narrow, and 28 edges of absorption by as much, either way."}, "notes": ["The change that spin–orbit coupling makes to the gap is from HSE06 made self-consistent with it."], "structure": {"cell": {"a": 6.04, "c": 7.685}, "sites": [["K", "1a", 0, 0, 0], ["K", "2d", "1/3", "2/3", 0.3512], ["Na", "1b", 0, 0, 0.5], ["Te", "2d", "1/3", "2/3", 0.7898], ["O", "2d", "1/3", "2/3", 0.0251], ["O", "6i", 0.1722, 0.8278, 0.6997]], "relaxed_in": "r²SCAN", "starting_structure": "a calculated one, made by putting other elements into a structure from the Materials Project or the Crystallography Open Database and relaxing it with the learned potential PET-OMat"}, "values": {"band_gap_eV": 4.51, "gap_type": "direct", "valence_top_at": "Γ", "conduction_bottom_at": "Γ", "least_direct_gap_eV": 4.51, "band_gap_with_spin_orbit_eV": 4.51, "least_direct_gap_with_spin_orbit_eV": 4.51}, "ground_state": {"method": "r²SCAN", "program": "dft", "energy_above_hull_meV_per_atom": 50, "band_gap_eV": 3.3, "band_gap_with_spin_orbit_eV": 3.31, "magnetic_order": "none"}, "run_times": {"this_property": ["HSE06 single point with band energies (14 atoms, 18 k-points, bands at 2 k-points): 15 s on 16 vCPUs (Intel Xeon).", "HSE06 single point (14 atoms, 18 k-points): 10 s on 16 vCPUs (Intel Xeon).", "HSE06+SOC single point (14 atoms, 18 k-points): 46 s on 16 vCPUs (Intel Xeon).", "Together these used 19 vCPU-minutes."]}}